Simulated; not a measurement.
{"formula": "SrCoNpO5", "space_group": "C2/c", "property": "band gap", "method": {"name": "HSE06, without phonons or spin–orbit coupling", "program": "dft", "known_error": "We have no test on such magnets, and in our tests on four magnetic dioxides of actinides HSE06 missed the measured gap by 0.3 eV on average."}, "notes": ["The least direct gap is taken within one spin.", "Spin–orbit coupling, which is left out, splits a partly filled f shell, and may change this gap markedly.", "Coordinates of k are in the reciprocal axes of the conventional cell.", "The remaining notes are on the crystal's structure and ground state.", "A partly filled 5f shell has several states in r²SCAN, and a calculation can end in one that is up to 0.1 eV per atom above the lowest, with another gap and another ranking of the magnetic orders.", "The ground state's moments on neptunium are the spins alone, without the orbital moments that spin–orbit coupling brings. The real moments on neptunium, and their order, may be quite different, or they may vanish.", "r²SCAN puts the filled 5f levels of neptunium too high and the empty ones too low, so the real gap may be much wider than r²SCAN's, as it was by 1.5 to 2 eV in our tests of three dioxides.", "r²SCAN+U can choose the wrong magnetic order, or give one to a crystal that really has none."], "values": {"band_gap_eV": 2.5, "gap_type": "between opposite spins", "valence_top_at": "Γ", "conduction_bottom_at": "Γ", "least_direct_gap_eV": 3.1, "least_direct_gap_at": "zone-boundary point k = (0, 1, 0)", "band_gap_with_spin_orbit_eV": null, "sizes_of_the_largest_moments_within_atomic_spheres_μB": {"Co": 2.47, "Np": 1.08}}, "structure": {"cell": {"a": 7.023, "b": 9.612, "c": 7.921, "beta": 114.33}, "sites": [["Sr", "4e", 0, 0.3306, 0.25], ["Co", "4e", 0, 0.6874, 0.25], ["Np", "4a", 0, 0, 0], ["O", "4e", 0, 0.0748, 0.25], ["O", "8f", 0.0975, 0.199, 0.598], ["O", "8f", 0.1968, 0.4488, 0.9134]], "relaxed_in": "r²SCAN+U (U = 2.3 eV on Co)", "starting_structure": "a calculated one from the Alexandria database"}, "ground_state": {"method": "r²SCAN+U", "program": "dft", "energy_above_hull_meV_per_atom": 46, "band_gap_eV": 1.56, "band_gap_with_spin_orbit_eV": 1.35, "magnetic_order": "ferromagnetic"}, "notes_on_the_results": {"notes": ["The valence top is in the minority spin, and the conduction bottom in the other.", "HSE06 with spin–orbit coupling isn't set up here for magnets. The change that the coupling makes in r²SCAN+U would leave a gap of 2.29 eV, but what it does to this partly filled shell there needn't hold in HSE06."]}, "run_times": {"this_property": ["HSE06 single point with band energies, 2 runs (16 atoms, 30 k-points, bands at 4 k-points, spin-polarised): 4.5 to 4.7 min each on 16 vCPUs (Intel Xeon).", "PBEsol+U single point, 2 runs (16 atoms, 12 k-points, spin-polarised): 17 to 24 s each on 4 vCPUs (Intel Xeon).", "PBEsol+U search for the lowest filling of the orbitals (16 atoms, 12 k-points, spin-polarised, light settings): 3.7 min on 4 vCPUs (Intel Xeon).", "Together these used 2.7 vCPU-hours."]}}